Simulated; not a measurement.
{"formula": "Hf2Fe2Ir2GaAl", "space_group": "P-4m2", "property": "Bader charges", "method": {"name": "r²SCAN, with Bader's analysis of the density", "program": "our DFT code", "known_error": "In our tests on over 100 crystals, our DFT code's and VASP's mean charges of an element differed by 0.01 e in the median, and by about 0.3 e at most, in perchlorates, where our DFT code's match a calculation with all the electrons."}, "notes": ["A Bader charge is not an oxidation state: in a salt it's usually smaller, and in an alloy it also counts how the atoms share the space.", "Our own script averages the atoms' charges, and gives any maximum of the density on a bond between two like atoms of a non-metal or metalloid to those atoms.", "The values leave out spin–orbit coupling.", "The remaining notes are on the crystal's structure and ground state.", "r²SCAN puts the magnetic metals Cr, Fe and Co too low in energy beside many of their compounds, so one that has been made can seem unstable, most of all where that element is among its competing phases.", "In an intermetallic compound, boride, carbide or silicide of a transition metal, the gap in r²SCAN can be too wide as well as too narrow."], "structure": {"cell": {"a": 4.347, "c": 6.148}, "sites": [["Hf", "1a", 0, 0, 0], ["Hf", "1c", 0.5, 0.5, 0.5], ["Fe", "2g", 0, 0.5, 0.2509], ["Ir", "2g", 0, 0.5, 0.7474], ["Ga", "1b", 0.5, 0.5, 0], ["Al", "1d", 0, 0, 0.5]], "relaxed_in": "r²SCAN", "starting_structure": "a calculated one from the Open Quantum Materials Database"}, "values": {"mean_charges_e": {"Hf": 1.65, "Fe": -0.43, "Ir": -2.34, "Ga": 0.35, "Al": 1.9}, "mean_basin_volumes_Å3": {"Hf": 11.8, "Fe": 13.7, "Ir": 23.5, "Ga": 12.2, "Al": 6.0}}, "ground_state": {"method": "r²SCAN", "program": "our DFT code", "energy_above_hull_meV_per_atom": 103, "magnetic_order": "none"}, "run_times": {"this_property": ["Our DFT code, r²SCAN single point with Bader charges (8 atoms, 360 k-points): 34 s on 4 vCPUs (AMD EPYC)."]}}